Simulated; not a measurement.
{"formula": "Rb2KRuO4", "space_group": "C2", "property": "electric field gradients and quadrupole couplings", "method": {"name": "r²SCAN", "program": "dft", "known_error": "In our tests on 74 crystals, none a known magnet or with a U, 83 quadrupole couplings lay typically 10% from the measured ones, but small ones can be far off, and in four salts with nearly degenerate d orbitals Fe's Mössbauer splittings were mostly 1.6 to 3 times too large."}, "notes": ["The gradients are for atoms at rest. Vzz is the tensor's principal value of largest size. A coupling is the size of eQVzz/h, for the isotope's tabulated quadrupole moment Q (Stone, IAEA, INDC(NDS)-0833, 2021). A site's number counts its element's sites in the structure's order.", "The gradients are those of the magnetic state, whose order, uneven filling of the orbitals or slight distortion can give a site a gradient or an asymmetry that the structure's symmetry forbids. Where it makes a site's atoms differ, the largest is given. An NQR line leaves out the hyperfine field of that order, which would split it.", "The remaining notes are on the crystal's structure and ground state.", "r²SCAN can choose the wrong magnetic order, or give one to a crystal that really has none."], "caution": "Some of these results are doubtful; see the notes after them.", "values": {"sites": {"Rb1": {"Vzz_1e21_V_per_m2": 6.76, "asymmetry": 0.81, "isotope": "87Rb", "quadrupole_coupling_size_MHz": 21.8, "highest_NQR_line_MHz": 12.0}, "Rb2": {"Vzz_1e21_V_per_m2": 9.36, "asymmetry": 0.44, "isotope": "87Rb", "quadrupole_coupling_size_MHz": 30.2, "highest_NQR_line_MHz": 15.6}, "K": {"Vzz_1e21_V_per_m2": -3.81, "asymmetry": 0.78, "Vzz_axis": "at 13° to its shortest bond (to O)", "isotope": "39K", "quadrupole_coupling_size_MHz": 5.55, "highest_NQR_line_MHz": 3.05}, "Ru": {"Vzz_1e21_V_per_m2": 1.99, "asymmetry": 0.94, "isotope": "101Ru", "quadrupole_coupling_size_MHz": 22.1, "highest_NQR_line_MHz": 5.9}, "O1": {"Vzz_1e21_V_per_m2": 9.28, "asymmetry": 0.04, "isotope": "17O", "quadrupole_coupling_size_MHz": 5.74, "highest_NQR_line_MHz": 1.72}, "O2": {"Vzz_1e21_V_per_m2": 10.9, "asymmetry": 0.27, "isotope": "17O", "quadrupole_coupling_size_MHz": 6.72, "highest_NQR_line_MHz": 1.99}}}, "structure": {"cell": {"a": 8.476, "b": 7.31, "c": 6.652, "beta": 129.41}, "sites": [["Rb", "2a", 0, 0, 0], ["Rb", "2b", 0, 0.7882, 0.5], ["K", "2a", 0, 0.5006, 0], ["Ru", "2b", 0, 0.3059, 0.5], ["O", "4c", 0.173, 0.2078, 0.8273], ["O", "4c", 0.176, 0.4357, 0.4839]], "relaxed_in": "r²SCAN", "starting_structure": "a calculated one from the Alexandria database"}, "ground_state": {"method": "r²SCAN", "program": "dft", "energy_above_hull_meV_per_atom": 45, "magnetic_order": "antiferromagnetic"}, "notes_on_the_results": {"notes": ["Where the asymmetry is near 1, Vzz's sign and axis say little.", "The remaining notes are on the crystal's structure and ground state.", "The crystal's relaxation began in space group I-4 with 8 atoms in the primitive cell, and didn't keep that symmetry.", "Without a U, the gap in r²SCAN of a compound with moments on an open d shell can be several times too narrow.", "The ground state leaves out spin–orbit coupling, which is strong on Ru, and can change or remove the moments, and with them the order and any gap."]}, "run_times": {"this_property": ["r²SCAN single point with electric field gradients (16 atoms, 147 k-points, spin-polarised): 28 s on 16 vCPUs (Intel Xeon)."]}}